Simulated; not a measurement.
{"formula": "Ba2SrNpS6", "space_group": "P2_1/c", "property": "magnetic ordering temperature, exchange couplings and magnons", "method": {"name": "r²SCAN+rVV10 fit to collinear orders' energies, with a classical Monte Carlo", "program": "The DFT code and UppASD 6.0.2", "known_error": "Our tests had too few crystals with such spins to give its error."}, "notes": ["The couplings are from the energies of collinear orders, with the relaxed crystal held. 13 runs were made, in cells of up to 40 atoms. The k-meshes have 12 to 24 points.", "The Curie–Weiss temperature is much rougher than an ordering temperature, and can have the wrong sign where couplings compete.", "With the same couplings, quantum spins S would have mean-field and Curie–Weiss temperatures (S + 1)/S times as large as these classical ones.", "The remaining notes are on the crystal's structure and ground state.", "A partly filled 5f shell has several states in r²SCAN, and a calculation can end in one that is up to 0.1 eV per atom above the lowest, with another gap and another ranking of the magnetic orders.", "The ground state's moments on neptunium are the spins alone, without the orbital moments that spin–orbit coupling brings. The real moments on neptunium, and their order, may be quite different, or they may vanish.", "r²SCAN puts the filled 5f levels of neptunium too high and the empty ones too low, so the real gap may be much wider than r²SCAN's.", "r²SCAN+rVV10 can choose the wrong magnetic order, or give one to a crystal that really has none."], "caution": "Some of these results are doubtful; see the notes after them.", "values": {"neel_temperature_K": null}, "structure": {"cell": {"a": 7.173, "b": 7.62, "c": 12.626, "beta": 124.69}, "sites": [["Ba", "4e", 0.2708, 0.0723, 0.7491], ["Sr", "2a", 0, 0, 0], ["Np", "2d", 0.5, 0, 0.5], ["S", "4e", 0.1685, 0.029, 0.2674], ["S", "4e", 0.258, 0.6793, 0.0472], ["S", "4e", 0.3797, 0.2168, 0.0541]], "relaxed_in": "r²SCAN+rVV10", "starting_structure": "a calculated one from the Alexandria database"}, "ground_state": {"method": "r²SCAN+rVV10", "program": "dft", "energy_above_hull_meV_per_atom": 98, "magnetic_order": "antiferromagnetic"}, "notes_on_the_results": {"notes": ["The fit is too poor for any of the figures below to be given as a value. Such a misfit comes from couplings of more than two spins, from orbitals that are filled differently in different orders, or from longer couplings than could be fitted.", "They are fitted to E = −Σ J e·e over pairs of unit vectors, so a positive J favours parallel spins. There are 4 couplings, out to 7.6 Å, which take in those of longer bonds. Of the couplings, 3 are too small to tell from none, and taken as none. The fit misses the energies by 1.0 meV per spin, where those energies span 4.0 meV per spin. The spins are Np 1.0 μB, as their shares of the net moment when all are parallel. Spin–orbit coupling is left out, and the functional describes the f moments of Np badly, so what follows may be far from the truth.", "The chief couplings in meV, each with the first atom's number of such neighbours and how their spins lie: Np–Np −1.19 (2 at 7.17 Å, opposed).", "All of one atom's couplings add up to: Np +2.39 meV. In such a sum each counts as positive where it favours this order. In the model, parallel spins lie 2.4 meV per spin above this order, with the structure held.", "In the model this order is stable against every small turn, so no spiral, canting or other order lies lower.", "In a classical Monte Carlo (UppASD) it orders at 0.24 K, against 9.2 K in mean field. Its couplings of over a twentieth of the strongest join the spins only into chains. The Monte Carlo's figure then rests on what little holds the order together, and on the shape of the sample that was simulated, so it isn't given as a value. Whether and where the real crystal orders would also depend on quantum fluctuations and on the anisotropy, which is left out. The Curie–Weiss temperature is −9.2 K for these classical spins.", "Magnons, by UppASD's linear spin-wave theory without anisotropy: their band is 4.8 meV wide, and long waves travel at 5.2 km/s in the fastest direction. The long waves' speed in the slowest direction couldn't be settled."]}, "run_times": {"this_property": ["r²SCAN+rVV10 single point, 13 runs (spin-polarised): from 50 s (20 atoms, 24 k-points) to 3.6 min (40 atoms, 12 k-points) on 16 vCPUs (Intel Xeon), summing to 22 min.", "UppASD, classical Heisenberg Monte Carlo temperature scan with the model's ground state and spin waves (4 spins and 4 couplings per cell, supercells of some thousands of spins): 25 s on 16 vCPUs (AMD EPYC).", "Together these used 6.0 vCPU-hours."]}}